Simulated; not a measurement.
{"formula": "W2Fe3Co", "space_group": "P6_3/mmc", "property": "relaxed structure and formation energy", "method": {"name": "r²SCAN", "program": "dft", "known_error": "On magnetic metals in our tests, it missed measured formation enthalpies by 0.08 eV per atom and volumes by 2% on average. Its competing phases and elements may have used any of our builds. Put on one zero, their energies agreed within 0.13 meV per atom in nine of ten, but about one magnetic run in fifty ended in another state."}, "notes": ["A learned potential took the relaxation's first steps, and DFT finished it. No distortion of lower symmetry was looked for, except any that an order of spins or orbitals brings, so the crystal may be unstable against one.", "The values with spin–orbit coupling rest on a further run, with no atom moved and the spins started along c. All the others leave it out.", "The hull is built from a list of measured and predicted phases of these elements, in the same method. Most of those were relaxed by a learned potential and then loosely by DFT, which in a few left the potential's cell as it was.", "In our tests the cohesive energies of 22 transition metals missed by 0.4 eV per atom on average, and a compound carries its elements' errors in proportion.", "The states at the Fermi level are averaged over about 0.1 eV.", "The formation energy is relative to bcc W, ferromagnetic bcc Fe and ferromagnetic fcc Co (lower in r²SCAN than its usual form).", "Our list of phases has no other structure of this formula, so none was compared.", "r²SCAN puts the magnetic metals Cr, Fe and Co too low in energy beside many of their compounds, so one that has been made can seem unstable, most of all where that element is among its competing phases. In our tests, the formation energies of CoSb, Co₂P, Zr₂Co, HfCo₂, FeGe, FeSi and Cr₃Si lay about 0.1 to 0.2 eV per atom above measured ones, but those of Pt's alloys with Cr or Fe (CrPt₃, FePt, FePt₃ and Fe₃Pt) lay about as far below.", "r²SCAN can give a metal moments that are too large, or that the real one lacks, and can choose the wrong order."], "structure": {"cell": {"a": 4.768, "c": 7.741}, "sites": [["W", "4f", "1/3", "2/3", 0.0585], ["Fe", "6h", 0.8305, 0.661, 0.25], ["Co", "2a", 0, 0, 0]], "relaxed_in": "r²SCAN", "before_relaxation": {"source": "a calculated one from the Alexandria database", "space_group": "P6_3/mmc", "cell": {"a": 4.666, "c": 7.781}, "sites": [["W", "4f", "1/3", "2/3", 0.0663], ["Fe", "6h", 0.8304, 0.6608, 0.25], ["Co", "2a", 0, 0, 0]]}}, "values": {"formation_energy_eV_per_atom": 0.11, "energy_above_hull_meV_per_atom": 197, "cohesive_energy_eV_per_atom": 5.67, "band_gap_eV": 0.0, "states_at_fermi_level_per_eV_per_atom": 0.76, "unenhanced_sommerfeld_coefficient_mJ_per_K2_per_mol_of_atoms": 1.79, "density_g_per_cm3": 12.95, "volume_Å3_per_atom": 12.7, "magnetic_order": "ferromagnetic", "kind_of_order_is_decided_in_this_method": true, "net_moment_μB_per_formula_unit": 9.38, "formation_energy_with_spin_orbit_eV_per_atom": 0.117, "band_gap_with_spin_orbit_eV": 0.0, "states_at_fermi_level_with_spin_orbit_per_eV_per_atom": 0.79, "dimensions_of_bonding": 3, "is_polar": false, "nearest_neighbours_Å": {"Fe–Fe": 2.34, "Fe–Co": 2.39, "W–Fe": 2.74}, "neighbours": {"W": "9 Fe (3 at 2.74 and 6 at 2.81 Å), 3 Co at 2.79 Å and 4 W (3 at 2.90 and 1 at 2.96 Å)", "Fe": "4 Fe (2 at 2.34 and 2 at 2.42 Å), 2 Co at 2.39 Å and 6 W (2 at 2.74 and 4 at 2.81 Å) [icosahedron]", "Co": "6 Fe at 2.39 Å and 6 W at 2.79 Å [icosahedron]"}, "shortest_distances_of_other_pairs_Å": {"Co–Co": 3.87}, "lowest_mixture_of_other_formulas": [{"formula": "Fe5Co2", "space_group": "R-3m", "share_of_atoms": 0.389, "formation_energy_eV_per_atom": -0.146, "structure_is_from": "Alexandria"}, {"formula": "W", "share_of_atoms": 0.333}, {"formula": "Fe4Co", "space_group": "I4/mmm", "share_of_atoms": 0.278, "formation_energy_eV_per_atom": -0.109, "structure_is_from": "Alexandria"}], "energy_above_that_mixture_meV_per_atom": 197}, "run_times": {"relaxation_and_ground_state": ["The learned potential PET-OMat, first guess at the structure, which DFT may not use (12 atoms): 6 s on 4 vCPUs (AMD EPYC).", "r²SCAN single point, 5 runs (12 atoms): from 14 s (320 k-points, light settings) to 49 s (320 k-points, spin-polarised, light settings) on 4 vCPUs (Intel Xeon), summing to 2.4 min.", "r²SCAN single point, 10 runs (spin-polarised): from 7 s (12 atoms, 320 k-points, light settings) to 92 s (24 atoms, 160 k-points, light settings) on 16 vCPUs, summing to 5.0 min.", "r²SCAN relaxation, 4 runs (spin-polarised): from 14 s (12 atoms, 320 k-points, 8 steps) to 56 s (12 atoms, 320 k-points, 14 steps) on 16 vCPUs, summing to 2.2 min.", "r²SCAN single point (24 atoms, 160 k-points, spin-polarised, light settings): 4.8 min on 16 vCPUs (AMD EPYC).", "r²SCAN single point with band energies (12 atoms, 847 k-points, bands at 138 k-points, spin-polarised): 44 s on 16 vCPUs (Intel Xeon).", "r²SCAN single point with density of states (12 atoms, 144 k-points, 1,152-point k-mesh for the density of states, spin-polarised): 11 s on 16 vCPUs (AMD EPYC).", "r²SCAN+SOC single point with density of states (12 atoms, 144 k-points, 1,152-point k-mesh for the density of states): 67 s on 16 vCPUs (Intel Xeon).", "Together these used 3.9 vCPU-hours."]}}